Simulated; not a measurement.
{"formula": "SrPd2InSn", "space_group": "P2_1/m", "property": "plasma frequency and Fermi velocity", "method": {"name": "r²SCAN", "program": "The DFT code and BoltzTraP2 26.3.1", "known_error": "In our tests on 28 metals, its plasma frequencies missed the measured ones by 13% in the median and were mostly too high, most of all in the magnets Fe and FeSn, at 1.7 and 2.6 times the measured."}, "notes": ["BoltzTraP2 interpolated the bands from 646 irreducible k-points. The sums over the Fermi surface are at 300 K, without spin–orbit coupling. The plasma frequency is Drude's, unscreened. All electrons are taken to have one mean free path λ, which isn't calculated. Correlations that make electrons heavier are left out."], "values": {"plasma_frequency_eV": 4.69, "rms_fermi_velocity_1e5_m_per_s": 5.99, "resistivity_times_mean_free_path_1e-16_ohm_m2": 14.5, "lowest_plasma_frequency_eV": 4.05, "highest_plasma_frequency_eV": 5.09, "resistivity_times_mean_free_path_along_best_axis_1e-16_ohm_m2": 11.9, "resistivity_times_mean_free_path_along_worst_axis_1e-16_ohm_m2": 21.3}, "structure": {"cell": {"a": 4.71, "b": 4.67, "c": 10.632, "beta": 91.43}, "sites": [["Sr", "2e", 0.2407, 0.25, 0.241], ["Pd", "2e", 0.2604, 0.25, 0.6335], ["Pd", "2e", 0.7876, 0.25, 0.0004], ["In", "2e", 0.7527, 0.25, 0.5007], ["Sn", "2e", 0.2777, 0.25, 0.8815]], "relaxed_in": "r²SCAN", "starting_structure": "a calculated one from the Open Quantum Materials Database"}, "ground_state": {"method": "r²SCAN", "program": "dft", "energy_above_hull_meV_per_atom": 0, "magnetic_order": "none"}, "notes_on_the_results": {"notes": ["The plasma frequency is 5.09 eV along b, 4.85 at 5° from a and 4.05 at 5° from the normal to the ab plane, with a root mean square of 4.69. On their own k-mesh, these sums have 0.55 states per eV and atom at the Fermi level.", "The resistivity times λ is 11.9 × 10⁻¹⁶ Ω m² along b, 13.2 at 2° from a and 21.3 at 2° from the normal to the ab plane, with a harmonic mean of 14.5."]}, "run_times": {"this_property": ["r²SCAN single point with band energies, 5 runs (10 atoms, 196 k-points): from 14 s (bands at 261 k-points) to 31 s (bands at 646 k-points) on 16 vCPUs (AMD EPYC), summing to 1.8 min.", "BoltzTraP2, band interpolation and Boltzmann transport, 3 runs (10 atoms, 8 bands): from 7 s (261 irreducible k-points) to 9 s (646 irreducible k-points) on 4 vCPUs (AMD EPYC), summing to 24 s.", "Together these used 30 vCPU-minutes."]}}